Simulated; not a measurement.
{"formula": "Ti4SnTe8", "space_group": "F-43m", "property": "magnetic moments under pressure", "method": {"name": "r²SCAN+rVV10, from cells of slightly less and more volume with the shape and atoms relaxed, at 0 K", "program": "dft", "known_error": "In our tests of r²SCAN on three strongly magnetic metals, the net moment's fall with pressure was within 12% of the measured one in two of them, but three times too small in YFe₂, and in 29 crystals whose d ln m/d ln V was 1 or more, another meta-GGA found no magnetic order in half, and typically differed by a factor of two in the rest."}, "notes": ["The values leave out spin–orbit coupling.", "The remaining notes are on the crystal's structure and ground state.", "r²SCAN+rVV10 can give a metal moments that are too large, or that the real one lacks, and can choose the wrong order."], "caution": "Some of these results are doubtful; see the notes after them.", "structure": {"cell": {"a": 11.419}, "sites": [["Ti", "16e", 0.3941, 0.3941, 0.3941], ["Sn", "4a", 0, 0, 0], ["Te", "16e", 0.1411, 0.1411, 0.1411], ["Te", "16e", 0.6298, 0.6298, 0.6298]], "relaxed_in": "r²SCAN+rVV10", "starting_structure": "a calculated one from the Alexandria database"}, "values": {"log_moment_slope_with_log_volume": 0.41, "hydrostatic_bulk_modulus_GPa": 44.1}, "ground_state": {"method": "r²SCAN+rVV10", "program": "dft", "energy_above_hull_meV_per_atom": 50, "magnetic_order": "antiferromagnetic", "kind_of_order_is_decided_in_this_method": false}, "notes_on_the_results": {"notes": ["With 2% less and more volume (steps of 0.02 in ln V), and the shape and atoms relaxed, in the same magnetic order, the pressure changes by +0.93 and −0.84 GPa, which is a bulk modulus of 44.1 GPa.", "The integral of the spin density's size, which is 0.37 μB per atom, changes by −0.93% when squeezed and by +0.73% when stretched, so d ln m/d ln V is 0.41.", "Its elastic constants didn't settle whether the structure is mechanically stable, and these results are for it with its symmetry kept.", "The remaining notes are on the crystal's structure and ground state.", "The magnetic order is undecided, since the lowest states are too close to rank with confidence.", "In its magnetic order, a distortion strains the crystal by up to 0.2% and shifts atoms by up to 0.04 Å, which is averaged out in the structure that is given."]}, "run_times": {"this_property": ["r²SCAN+rVV10 relaxation in a fixed cell, 5 runs (26 atoms, 108 k-points, spin-polarised): from 37 s (1 step) to 86 s (3 steps) on 16 vCPUs, summing to 5.6 min."]}}